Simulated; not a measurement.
{"formula": "SrCaV2O6", "space_group": "Pmc2_1", "property": "refractive index and optical absorption", "method": {"name": "r²SCAN+U by independent particles, moved to HSE06's gap, without excitons, local fields, phonons or spin–orbit coupling", "program": "dft", "known_error": "We have no test on magnets, and in our tests on 54 other crystals with direct gaps over 1.2 eV, it missed the refractive index measured below the gap by 3% on average."}, "notes": ["HSE06 can hold up moments and open a false gap in a compound that is really a metal, as many with one d electron or a mixed valence are.", "The onsets share the error of HSE06's gap. In our tests on seven magnetic oxides of Ti or V, HSE06's gap was 0.9 to 2.2 eV wider than the measured one.", "Coordinates of k are in the reciprocal axes of the conventional cell.", "The remaining notes are on the crystal's structure and ground state.", "r²SCAN+U can choose the wrong magnetic order, or give one to a crystal that really has none.", "A U can give moments to a compound with one d electron that really has none, as it does the metal SrVO₃, and VO₂, whose ions really pair."], "caution": "Some of these results are doubtful; see the notes after them.", "structure": {"cell": {"a": 7.793, "b": 5.37, "c": 5.335}, "sites": [["Sr", "2a", 0, 0.2481, 0], ["Ca", "2b", 0.5, 0.2476, 0.034], ["V", "4c", 0.2547, 0.2485, 0.5128], ["O", "2a", 0, 0.2844, 0.5135], ["O", "2b", 0.5, 0.1979, 0.5042], ["O", "4c", 0.2359, 0.0359, 0.2421], ["O", "4c", 0.2786, 0.4639, 0.7803]], "relaxed_in": "r²SCAN+U (U = 1 eV on V)", "starting_structure": "a calculated one from the Alexandria database"}, "values": {"refractive_index_at_long_wavelengths": 2.52, "electronic_permittivity": 6.37, "refractive_index_at_589_nm": 2.78, "refractive_index_at_589_nm_by_polarisation": {"along a": 2.48, "along b": 2.88, "along c": 2.95}, "birefringence_at_long_wavelengths": 0.262, "birefringence_at_589_nm": 0.472, "abbe_number": null, "onset_of_direct_absorption_at_1_per_μm_eV": 1.79, "onset_above_band_gap_eV": 0.19, "onset_of_direct_absorption_at_10_per_μm_eV": 2.59, "direct_absorption_at_589_nm_per_μm": 5.1, "efficiency_of_an_ideal_solar_cell_0.5_μm_thick_by_direct_absorption_percent": 23.9}, "ground_state": {"method": "r²SCAN+U", "program": "dft", "energy_above_hull_meV_per_atom": 30, "magnetic_order": "antiferromagnetic"}, "notes_on_the_results": {"notes": ["Every transition is moved up by 1.24 eV, which makes the least direct gap 1.60 eV, as in HSE06. That is also its band gap, to within 0.02 eV.", "The transition across r²SCAN+U's least direct gap, at the zone-boundary point k = (0.5, 0, 0), is forbidden or nearly so: its Kane energy 2|p|²/m is under 0.01 eV. The first transition at that point whose mean Kane energy is 1 eV or more lies 1.93 eV higher.", "The polarisations' onsets lie close together: their spread, from where one reaches 1 per μm to where all do, is 0.02 eV.", "Up to 9 eV, the mean ε₂, smoothed, has 5 peaks, of which the lowest in energy and the most prominent are 1.5 at 2.0 eV, 9.2 at 2.7 eV, 3.2 at 3.5 eV and 7.0 at 4.8 eV.", "Light of 589 nm lies above the direct gap, so the index there is the real part of a complex one, which we haven't tested and which can change fast with the wavelength. The mean index rises by 0.5676 from 656 to 486 nm, for an Abbe number of 3.1, which doesn't count, since the crystal absorbs at or near those wavelengths.", "Sunlight (AM1.5G) offers 25.7 mA/cm² above the band gap of 1.59 eV, of which a film 500 nm thick on a mirror, with no reflection at its front, absorbs 20.1. With only the radiative loss of a perfect absorber with that gap, a film's efficiency would be 23.9%. That is as uncertain as the absorption near the edge.", "The shift exceeds the gap that it corrects, so the strength of the absorption near the edge is uncertain. Where that absorption is strong, the index is uncertain too, even at long wavelengths. In a magnet one shift for all transitions is crude, and those within an ion's own shell, which colour many such crystals, are missing."]}, "run_times": {"this_property": ["HSE06 single point with band energies (20 atoms, 32 k-points, bands at 1 k-point, spin-polarised): 89 s on 16 vCPUs (AMD EPYC).", "r²SCAN+U single point with independent-particle optics, 2 runs (20 atoms, 192 k-points, spin-polarised): 93 s (1 k-point for the optics, 63 empty bands) and 25 min (93 empty bands) on 16 vCPUs (AMD EPYC).", "Together these used 7.4 vCPU-hours."]}}